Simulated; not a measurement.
{"formula": "SrRuO3", "space_group": "P6_3/mmc", "property": "optical response and colour of a metal", "method": {"name": "r²SCAN", "program": "dft", "known_error": "In our tests on 21 metals, its reflectance near 633 nm missed the measured one by 4 percentage points in the median, but by 19 to 28 in copper, TiN and AuAl₂, and in an earlier test by 38 in VN."}, "notes": ["The spectrum is that of independent particles, without local fields or spin–orbit coupling. The free electrons' damping isn't calculated, but taken as 0.1 eV. The transitions between bands are smeared by 0.1 eV, and their lifetimes, which would smooth peaks and dips, are left out.", "A reflectance is a flat surface's at normal incidence, and the colour is that of its mirror reflection in daylight. They and ε are means over polarisations. The film is free-standing and has that mean ε, and the sunlight is AM1.5G. The sphere is far smaller than the wavelength, and a value for a range is a mean over photon energy. The dip is the lowest clear local minimum from 390 to 750 nm, and its place is only rough.", "These are the figures of the magnetic order that is given, and can change much with that order. The plasma energy and colour can be far off if the moments are false.", "The lowest plasmon is taken as the first energy at which ε₁ rises through zero with an ε₂ under 2, or under 5 if that zero is sharp. The strongest peak of energy loss can lie far higher. Over 8 eV ε₁ often grazes zero, so the plasmon can be many eV wide, and another zero could have counted. Its energy hasn't been tested against measurement.", "The remaining notes are on the crystal's structure and ground state.", "Without a U, r²SCAN can turn an insulating oxide or halide with moments into a metal.", "r²SCAN can give a metal moments that are too large, or that the real one lacks, and can choose the wrong order."], "caution": "The crystal's structure or ground state is in some doubt; see the notes after the results.", "values": {"unscreened_plasma_energy_of_free_electrons_eV": 1.87, "least_unscreened_plasma_energy_over_polarisations_eV": 1.63, "polarisation_of_plasmon_and_onset": "across c", "lowest_plasmon_eV": 10.92, "interband_onset_eV": null, "reflectance_percent": {"450 nm": 14, "550 nm": 15, "633 nm": 22, "650 nm": 23}, "permittivity_at_633_nm": {"ε1": 0.99, "ε2": 2.3}, "dip_in_reflectance": {"wavelength_nm": 470, "reflectance_percent": 13}, "interband_ε2": {"0.5 eV": 13, "0.75 eV": 11, "1 eV": 10, "1.25 eV": 7.1, "1.5 eV": 8.5, "2 eV": 2.0, "3 eV": 1.6, "5 eV": 6.1}, "colour_CIELAB": {"L*": 47, "a*": 6, "b*": 3, "C*": 7}, "sunlight_absorbed_by_an_opaque_piece_percent": 72, "daylight_through_a_10_nm_film_percent": 81, "width_of_hyperbolic_range_eV": 0.0, "absorption_of_a_small_sphere_in_water_um2_per_um3": {"400 to 700 nm": 11, "700 to 1350 nm": 13}, "mean_interband_ε2_from_800_to_2500_nm": 9.5}, "measured": ["Measured on SrRuO3 (Pnma): plasma energy 3.41 eV (film, Drude-Lorentz fit to ellipsometry)."], "structure": {"cell": {"a": 5.584, "c": 9.354}, "sites": [["Sr", "2a", 0, 0, 0], ["Sr", "2c", "1/3", "2/3", 0.25], ["Ru", "4f", "1/3", "2/3", 0.6188], ["O", "6g", 0.5, 0, 0], ["O", "6h", 0.8295, 0.659, 0.25]], "relaxed_in": "r²SCAN", "starting_structure": "a calculated one from the Open Quantum Materials Database"}, "ground_state": {"method": "r²SCAN", "program": "dft", "energy_above_hull_meV_per_atom": 44, "magnetic_order": "antiferromagnetic"}, "notes_on_the_results": {"notes": ["The free electrons' plasma energy is 1.87 eV (2.0 across c and 1.6 along c). The plasmon is given for light polarised across c, where the crystal conducts best. That polarisation's ε₁ first rises through zero at 1.27 eV, but with an ε₂ of 3.4 that is too damped to count as a plasmon. With such a loss a zero counts only if its width is under a fifth of its energy, and this one's width is 0.54 eV. The lowest zero that is sharp, or has little loss, is the plasmon at 10.92 eV.", "Up to 8 eV, the mean ε₂ of the transitions between bands has local peaks of 3.6 at 3.6 eV and 6.4 at 5.1 eV. For light polarised across c, the ε₂ of the transitions between bands is already over 1 at 0.3 eV, the lowest energy that is looked at, so no onset is given. But it falls under 1 higher up. Counting only energies below 5 eV, it stays there longest from 2.60 eV, and that stretch ends at 2.96 eV. A clear window, in which it stays under 1 just above the plasmon, is looked for only where the plasmon lies under 5 eV.", "At 633 nm, by axis, ε is 2.9 + 1.2i across c and −2.8 + 4.4i along c. Depending on the polarisation, it reflects 9% across c and 48% along c, a contrast of 39 points.", "Between 0.5 and 5 eV, a small sphere of it in water absorbs with its most prominent peak at 1.97 eV, where its cross-section for each volume is 19 μm² per μm³ and ε is −2.6 + 4.3i for the polarisation that absorbs most. By 5 eV that cross-section has risen further, to 33. The sphere's plasmon needs ε₁ near −3.5 and a small ε₂.", "From 0.31 eV to 1.27 eV, ε₁ is negative for one polarisation and positive for another, and that is the widest of several such stretches. But to count as hyperbolic it has to be larger in size than ε₂ in both, and no such range is 0.05 eV wide. Within that stretch it comes nearest at 0.56 eV, where ε is −11 + 13i across c and 14 + 11i along c.", "The remaining notes are on the crystal's structure and ground state.", "The crystal lies 44 meV per atom above another structure of this formula, one from the Materials Project in space group Pnma.", "The ground state leaves out spin–orbit coupling, which is strong on Ru, and can change or remove the moments, and with them the order and any gap."]}, "run_times": {"this_property": ["r²SCAN single point with independent-particle optics (20 atoms, 486 k-points, 120 empty bands, spin-polarised): 1.7 h on 16 vCPUs (AMD EPYC)."]}}